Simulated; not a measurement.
{"formula": "MnFe3", "space_group": "P6_3/mmc", "property": "vacancy", "of": {"defect": "Fe vacancy", "site": ["Fe", "6g", 0.5, 0, 0], "charge": 0}, "method": {"name": "r²SCAN supercell, relaxed in a fixed cell", "program": "dft", "known_error": "In 25 pure metals the vacancy's energy was 0.3 eV from the measured one on average and up to 1.1 eV off; no alloy or metallic compound was checked, and of magnetic compounds only two oxides, whose O vacancies were 0.3 and 0.9 eV too high."}, "notes": ["It is in a ferrimagnetic supercell of 64 atoms that repeats every 9.8 Å.", "An element's sites are numbered in the order in which the structure lists them.", "The remaining notes are on the crystal's structure and ground state.", "r²SCAN puts the magnetic metals Cr, Fe and Co too low in energy beside many of their compounds, so one that has been made can seem unstable, most of all where that element is among its competing phases.", "r²SCAN can give a metal moments that are too large, or that the real one lacks, and can choose the wrong order."], "caution": "Some of these results are doubtful; see the notes after them.", "structure": {"cell": {"a": 5.142, "c": 8.363}, "sites": [["Mn", "2a", 0, 0, 0], ["Mn", "2c", "1/3", "2/3", 0.25], ["Fe", "6g", 0.5, 0, 0], ["Fe", "6h", 0.8242, 0.6484, 0.25]], "relaxed_in": "r²SCAN", "starting_structure": "a calculated one from the Alexandria database"}, "values": {"formation_energy_with_its_atom_put_in_its_element_eV": 1.62, "the_same_with_no_atom_moved_eV": 1.73, "element_as": "ferromagnetic bcc Fe (space group Im-3m)", "change_of_net_moment_muB": -1.8}, "ground_state": {"method": "r²SCAN", "program": "dft", "energy_above_hull_meV_per_atom": 127, "magnetic_order": "ferrimagnetic"}, "notes_on_the_results": {"notes": ["Of the sites that DFT relaxed, the cheapest is Fe1.", "Relaxing moves the nearest atoms: 8 Fe by 0.03 Å outwards; 4 Mn by 0.12 Å inwards on average.", "A learned potential (PET-OMat) gave DFT its first guesses, and found no other low minimum by pushing the atoms around this vacancy. Also relaxed: Fe2, 0.07 eV higher (its largest move is Mn's 0.12 Å).", "The crystal lies above a mixture that has elemental Fe, so Fe's chemical potential in it may be above the element's, which would raise the energy by as much.", "The remaining notes are on the crystal's structure and ground state.", "Another structure of this formula, one from the Materials Project in space group P4/mmm, lies 48 meV per atom below the crystal."]}, "run_times": {"this_property": ["The learned potential PET-OMat, relaxations of a supercell with a vacancy (63 atoms, 2 defect positions): 40 s on 16 vCPUs (AMD EPYC).", "r²SCAN relaxation in a fixed cell, 3 runs (3×3×3 k-mesh, spin-polarised): from 1.8 min (64 atoms, 4 steps) to 2.4 min (63 atoms, 5 steps) on 16 vCPUs (Intel Xeon), summing to 6.3 min.", "r²SCAN single point, 5 runs (spin-polarised): from 52 s (16 atoms, 864 k-points) to 11 min (63 atoms, 6×6×6 k-mesh) on 16 vCPUs (Intel Xeon), summing to 23 min.", "r²SCAN single point (16 atoms, 108 k-points, spin-polarised): 24 s on 4 vCPUs (Intel Xeon).", "Together these used 8.1 vCPU-hours.", "Its runs, timed or not, include those on the perfect crystal, but not any shared ones behind its element's energy."]}}